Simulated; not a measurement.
{"formula": "Be2TeS", "space_group": "I-42d", "property": "relaxed structure and formation energy", "method": {"name": "r²SCAN", "program": "dft", "known_error": "On compounds other than oxides and halides in our tests, it missed measured formation enthalpies by 0.06 eV per atom and volumes by 1.6% on average. Its competing phases and elements may have used any of our builds. Put on one zero, their energies agreed within 0.13 meV per atom in nine of ten, but about one magnetic run in fifty ended in another state."}, "notes": ["A learned potential took the relaxation's first steps, and DFT finished it. No distortion of lower symmetry was looked for, except any that an order of spins or orbitals brings, so the crystal may be unstable against one.", "The values with spin–orbit coupling rest on a further run, with no atom moved. All the others leave it out.", "The hull is built from a list of measured and predicted phases of these elements, in the same method. Most of those were relaxed by a learned potential and then loosely by DFT, which in a few left the potential's cell as it was.", "The formation energy is relative to hcp Be, trigonal Te and orthorhombic S₈.", "Our list of phases has no other structure of this formula, so none was compared.", "The gap in r²SCAN is typically 20 to 30% too narrow, by our tests.", "With spin–orbit coupling a gap in r²SCAN is usually too narrow, so it needn't be nearer the real one than the gap without."], "values": {"formation_energy_eV_per_atom": -0.771, "energy_above_hull_meV_per_atom": 72, "cohesive_energy_eV_per_atom": 3.98, "band_gap_eV": 2.62, "gap_is_direct": true, "least_direct_gap_eV": 2.62, "density_g_per_cm3": 4.06, "volume_Å3_per_atom": 18.19, "magnetic_order": "none", "formation_energy_with_spin_orbit_eV_per_atom": -0.766, "band_gap_with_spin_orbit_eV": 2.5, "least_direct_gap_with_spin_orbit_eV": 2.5, "dimensions_of_bonding": 3, "is_polar": false, "nearest_neighbours_Å": {"Be–S": 2.15, "Be–Te": 2.43}, "neighbours": {"Be": "2 S at 2.15 Å (120° apart) and 2 Te at 2.43 Å [BeS₂Te₂ tetrahedron, angles 100 to 120°]", "Te": "4 Be at 2.43 Å", "S": "4 Be at 2.15 Å"}, "shortest_distances_of_other_pairs_Å": {"Be–Be": 3.4}, "lowest_mixture_of_other_formulas": [{"formula": "BeS", "space_group": "F-43m", "share_of_atoms": 0.5, "formation_energy_eV_per_atom": -1.222, "structure_is_from": "the Materials Project"}, {"formula": "BeTe", "space_group": "F-43m", "share_of_atoms": 0.5, "formation_energy_eV_per_atom": -0.465, "structure_is_from": "the Materials Project"}], "energy_above_that_mixture_meV_per_atom": 72}, "structure": {"cell": {"a": 5.266, "c": 10.492}, "sites": [["Be", "8d", 0.2965, 0.25, 0.125], ["Te", "4a", 0, 0, 0], ["S", "4b", 0, 0, 0.5]], "relaxed_in": "r²SCAN", "before_relaxation": {"source": "a calculated one from the Alexandria database", "space_group": "I-42d", "cell": {"a": 5.275, "c": 10.497}, "sites": [["Be", "8d", 0.2973, 0.25, 0.125], ["Te", "4a", 0, 0, 0], ["S", "4b", 0, 0, 0.5]]}}, "notes_on_the_results": {"notes": ["Through its 2 Te and 2 S, Be shares corners with 12 Be (Be–S/Te–Be 105 to 115°).", "No moments survive from a start with parallel spins.", "The band gap is direct, at Γ."]}, "run_times": {"relaxation_and_ground_state": ["The learned potential PET-MAD, first guess at the structure, which DFT may not use (8 atoms): 13 s on 4 vCPUs (Intel Xeon).", "r²SCAN single point, 3 runs (8 atoms): from 6 s (75 k-points) to 9 s (245 k-points) on 4 vCPUs (AMD EPYC), summing to 22 s.", "r²SCAN relaxation (8 atoms, 75 k-points, 5 steps): 9 s on 4 vCPUs (AMD EPYC).", "r²SCAN single point with band energies, 2 runs (8 atoms, 75 k-points): 6 s (bands at 6 k-points) and 8 s (bands at 55 k-points) on 4 vCPUs (AMD EPYC).", "r²SCAN+SOC single point with band energies (8 atoms, 75 k-points, bands at 9 k-points): 7 s on 4 vCPUs (AMD EPYC).", "r²SCAN+SOC single point with band energies (8 atoms, 75 k-points, with a search for the band edges over many further k-points): 6 s on 16 vCPUs (AMD EPYC).", "Together these used 5.9 vCPU-minutes."]}}